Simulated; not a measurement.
{"formula": "Na6Pb3P4S16", "space_group": "R3m", "property": "surface energy and band edges", "of": {"face": "(0 2 -2 1)", "terminations": ["2 Na, with 2 Na at 0.48 Å, 3 S (out of 4 S) at 0.69 Å and 2 S at 2.01 Å beneath it as cut", "S (out of 4 S), with 2 Pb at 0.94 Å beneath it as cut"]}, "method": {"name": "r²SCAN on a slab", "program": "dft"}, "notes": ["The cut isn't flat, but goes round some atoms.", "The cut breaks 8.8 Na–S (2.88 to 3.10 Å) and 2.9 Pb–S (2.83 to 3.24 Å) bonds per nm², for the two new faces together.", "The slab's two sides differ, so its energy and stress are their means, and any pair of numbers is in the order of the terminations.", "The slab is bare and stoichiometric. A learned potential (PET-OMat) chose its cut.", "The values leave out spin–orbit coupling.", "The remaining notes are on the crystal's structure and ground state.", "The gap in r²SCAN is typically 20 to 30% too narrow, by our tests.", "With spin–orbit coupling a gap in r²SCAN is usually too narrow, so it needn't be nearer the real one than the gap without."], "caution": "Some of these results are doubtful; see the notes after them.", "values": {"mean_surface_energy_J_per_m2": null, "ionisation_energy_eV": null, "electron_affinity_eV": null}, "structure": {"cell": {"a": 19.495, "c": 6.202}, "sites": [["Na", "18c", 0.0207, 0.2365, 0], ["Pb", "9b", 0.2448, 0.7552, 0.1314], ["P", "3a", 0, 0, 0.7834], ["P", "9b", 0.1581, 0.8419, 0.4397], ["S", "3a", 0, 0, 0.4536], ["S", "9b", 0.0991, 0.9009, 0.3648], ["S", "9b", 0.169, 0.831, 0.7642], ["S", "9b", 0.2755, 0.7245, 0.5563], ["S", "18c", 0.0973, 0.3661, 0.3007]], "relaxed_in": "r²SCAN", "starting_structure": "a measured one from the Crystallography Open Database", "slab": {"atoms": 145, "thickness_A": 25.0, "surface_cell": {"a": 11.99, "b": 11.99, "gamma": 108.8}}}, "ground_state": {"method": "r²SCAN", "program": "dft", "energy_above_hull_meV_per_atom": 0, "magnetic_order": "none"}, "notes_on_the_results": {"notes": ["As cut, the slab has an electric field inside, from a polar cut or from charge that passes between its sides, and it wasn't relaxed. Another termination of this face needn't have one. Such a field tilts a slab's levels, and makes its energy depend on its thickness. So its figures are unreliable, and none is given as a value."], "on_the_method": {"known_error": "None applies, since it gives no value."}}, "run_times": {"this_property": ["The learned potential PET-OMat, first guess at the structure, which DFT may not use (29 atoms): 10 s on 4 vCPUs (AMD EPYC).", "The learned potential PET-OMat, screening and relaxations of candidate slabs, 6 runs (at most 128 atoms): from 92 s (1 face) to 9.7 min (12 faces) on 16 vCPUs, summing to 25 min.", "r²SCAN single point, 25 runs: from 18 s (58 atoms, 12 k-points) to 13 min (174 atoms, 25 k-points, cell with vacuum) on 16 vCPUs (AMD EPYC), summing to 66 min.", "r²SCAN single point, 5 runs (29 atoms): from 27 s (20 k-points) to 59 s (40 k-points) on 4 vCPUs (AMD EPYC), summing to 3.1 min.", "r²SCAN relaxation in a fixed cell (87 atoms, 4 k-points, cell with vacuum, 14 steps): 3.1 min on 16 vCPUs (AMD EPYC).", "r²SCAN single point with band energies (29 atoms, 16 k-points, bands at 1 k-point): 18 s on 4 vCPUs (AMD EPYC).", "HSE06 single point with band energies (29 atoms, 16 k-points, bands at 1 k-point): 49 s on 32 vCPUs (AMD EPYC).", "Together these used 26 vCPU-hours.", "These runs were for 10 cuts of its faces together."]}}